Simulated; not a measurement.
{"formula": "NbS3", "space_group": "P-1", "property": "point defect", "of": {"defect": "interstitial H"}, "method": {"name": "HSE06 supercell at one k-point, with the atoms held where r²SCAN+rVV10 left them after a search in PBEsol, and corrected for its size", "program": "VASP 6.6.1, with our DFT code for the band gap and the permittivities, and pydefect 0.10.1 for the correction", "known_error": "This sort of defect wasn't checked systematically, but donors' levels deeper than 0.1 eV were 0.3 eV from measured ones on average, and anion vacancies' 0.5 eV."}, "notes": ["Charges from +1 to −1 were calculated, in a supercell of 64 atoms whose images lie 11.4 Å apart. There, at one mean-value k-point, away from Γ, VASP relaxed 14 defect structures with PBEsol, and then, with r²SCAN+rVV10, the best at each charge that the defect held. A relaxation stops, often at its first step in the second functional, once it is predicted to gain under 4 meV more in the first or 8 meV in the second, and that gain is counted. One that runs out of steps may have up to 50 meV left. The size correction (after Kumagai and Oba) uses a static permittivity of 6.5 to 13.2 by axis.", "Only its likeliest places were calculated, so a lower one may have been missed. Only the nearest neighbours are listed, so longer bonds may be left out."], "caution": "The crystal's structure or ground state is in some doubt; see the notes after the results.", "values": {"host_band_gap_eV": 1.09, "stable_charges": [1, -1], "transition_levels": [{"charges": "+1/-1", "above_valence_band_eV": 0.44, "below_conduction_band_eV": 0.66}]}, "structure": {"cell": {"a": 4.995, "b": 6.755, "c": 9.184, "alpha": 90.07, "beta": 97.19, "gamma": 90.02}, "sites": [["Nb", "2i", 0.2137, 0.0973, 0.3447], ["Nb", "2i", 0.2166, 0.6492, 0.3537], ["S", "2i", 0.0244, 0.6229, 0.8127], ["S", "2i", 0.0352, 0.133, 0.837], ["S", "2i", 0.26, 0.3661, 0.544], ["S", "2i", 0.2651, 0.8856, 0.5633], ["S", "2i", 0.3661, 0.8678, 0.1564], ["S", "2i", 0.3779, 0.3764, 0.1857]], "relaxed_in": "r²SCAN+rVV10", "starting_structure": "a calculated one from the Materials Project"}, "ground_state": {"method": "r²SCAN+rVV10", "program": "our DFT code", "energy_above_hull_meV_per_atom": 21, "magnetic_order": "none"}, "notes_on_the_results": {"notes": ["VASP then ran HSE06 on four of the defect's structures and on the perfect cell, with the atoms held. Those are the states that were stable in r²SCAN or might become so, and the hybrid hasn't tested any other charge. The valence-band top is the perfect cell's highest level, moved by r²SCAN's step from its k-point to the true top, and the gap of 1.1 eV is HSE06's by our DFT code.", "As the Fermi level rises through the gap, the defect's charge goes from +1 to −1. (+1/−1) lies 0.44 eV above the valence-band top and 0.66 eV below the conduction-band bottom. It takes more than one electron at once (negative U), and there the charge 0 lies 0.16 eV higher.", "Counting from the valence-band top, the study from r²SCAN+rVV10's energies, in the same gap, has (+1/−1) at 0.54 eV.", "At a charge of +1, it has 1 S at 1.36 Å. At a charge of −1, it has 1 S at 1.36 Å.", "In r²SCAN+rVV10 the lowest state at a charge of −1 came from the proton's own structure, and lies 0.19 eV below the best from the other starting structures. From +1 to that state the H stays bonded to S, and one Nb–Nb bond lengthens from 3.48 to 3.75 Å.", "The remaining notes are on the crystal's structure and ground state.", "The crystal lies 21 meV per atom above another structure of this formula, one from the Materials Project in space group P2_1/m.", "In r²SCAN+rVV10, a gap as narrow as this crystal's is often half the real one, or less."]}, "run_times": {"this_property": ["Our DFT code, r²SCAN single point, 2 runs (16 atoms): 10 s (36 k-points) and 17 s (128 k-points) on 4 vCPUs.", "Our DFT code, r²SCAN single point with band energies, 2 runs (16 atoms, 84 k-points): 8 s (bands at 76 k-points) and 23 s (bands at 230 k-points) on 16 vCPUs.", "Our DFT code, r²SCAN single point with band energies, 3 runs (16 atoms): from 12 s (84 k-points, bands at 30 k-points) to 19 s (84 k-points, bands at 15 k-points) on 4 vCPUs, summing to 49 s.", "Our DFT code, HSE06 single point with band energies (16 atoms, 64 k-points, bands at 5 k-points): 87 s on 32 vCPUs (AMD EPYC).", "Our DFT code, r²SCAN DFPT Γ-point phonons, permittivity and Born charges with their ground state (16 atoms, 128 k-points, further k-points of its own for the field's response): 3.3 min on 16 vCPUs (AMD EPYC).", "pydefect, finite-size charge corrections, 18 runs: 2 to 3 s each on 4 vCPUs, summing to 37 s.", "Its runs, timed or not, include those on the perfect crystal, and the semilocal search for the defect's structures."]}}